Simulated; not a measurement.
{"material": "amorphous SiO₂/largely crystalline HfO₂ with an oxide layer of 75% Sr and 25% Lu", "family": "dipole layers between amorphous silica and largely crystalline hafnia", "design": {"dopant": "Sr", "codopant": "Lu", "share": 25}, "added_cations_1e14_per_cm2": {"Lu": 1.81, "Sr": 5.44}, "method": "Learned potentials made this structure. NEP89 quenched the two films, and PET-MAD relaxed them, and then, with every mass set to 25 u, melted the middle of the stack at 5000 K, held it at 3200 K for 4.5 ps, cooled it to 1400 K in 9 ps and then to 100 K, and relaxed it. r²SCAN at 500 eV (PAW, Γ point, dipole correction) then relaxed it for up to 12 steps, towards 0.12 eV/Å. Atoms tagged 0 stayed where the potentials put them, and those tagged 2 moved as one body. The undoped stacks' and crystalline oxides' values were calculated beforehand in the DFT code, with the same PAW files. A threshold shift is the vacuum step of a blank, which is the same stack with a layer of HfO₂, less this stack's.", "check_against_measurements": "This method missed its check: for six elements, differences between mean shifts were 0.32 V off, where 0.25 was allowed and predicting no change gives 0.44. That supports a large change's direction, and not its size. The other quantities are unchecked. No measured shift was compared for Lu. Measured with Sr alone, in other stacks: the most negative of five caps of unknown dose (Kirsch et al., Applied Physics Letters, 2008), whose shifts were 0.25 to 0.6 V in size (Sivasubramani et al., VLSI Symposium 2007).", "limits": "There is no silicon channel, gate metal or fixed charge, and the layer was put at the interface by hand. The potentials have no explicit long-range electrostatics. PET-MAD's energies favour large dipoles more than r²SCAN's do, so it probably exaggerates differences between layers. The slab's free faces can set its gap. The melt's height is fixed by an assumed volume for each oxide, which the added thickness mostly repeats.", "note": "This is one small glass. Its step scatters from glass to glass by 0.6 to 1.2 V, depending on the layer, so only the mean of many is a prediction. A state's shares are as the DFT code divides it among the atoms, and another division would give other shares.", "zero_of_the_shifts": "The blank only adds HfO₂ to HfO₂, which should shift nothing, yet its vacuum step lies 0.26 ± 0.05 V from that of the stack with no layer, for an unknown cause. So the zero of these shifts is unsure by about that much, and those from the blank were mostly more negative than the measured ones.", "threshold_shift_of_all_cells_V": {"mean": -1.041, "standard_error": 0.085, "cells": 128, "mean_from_the_stack_with_no_layer": -0.776}, "r2SCAN": {"vacuum_step_hafnia_less_silica_eV": -0.604, "slab_gap_eV": 4.431, "highest_filled_state_shares": {"Si": 0.0, "O": 0.94, "Hf": 0.04, "Sr": 0.0, "Lu": 0.01}, "lowest_empty_state_shares": {"Si": 0.03, "O": 0.54, "Hf": 0.3, "Sr": 0.11, "Lu": 0.02}, "threshold_shift_V": -0.924, "largest_force_left_eV_per_angstrom": 0.651, "dopants": {"Lu": {"effective_coordination_number": 6.09, "oxygen_bond_angstrom": 2.205, "share_of_its_oxygens_on_Si": 0.23, "share_of_its_oxygens_on_Hf": 0.92}, "Sr": {"effective_coordination_number": 5.12, "oxygen_bond_angstrom": 2.523, "share_of_its_oxygens_on_Si": 0.69, "share_of_its_oxygens_on_Hf": 0.46}}, "Si_O_Si_bridges": 40, "oxygens_on_one_Si": 16, "O_O_bonds": 0}, "structure_from_the_learned_potentials": {"cell_angstrom": [10.5, 10.5, 29.0], "elements": "Si O O O O O O O O O Si O Si O O Si Si Si O O O O Si O O O O O Si O O Si O O O Si Si O O O O O O O O Si O Si O O Si Si Si O Si Si Si Si O O Si O O Si O O O Si O O Si O O O Hf Hf Hf O O Hf Hf O O O O Hf O O O Hf O O Hf O O O Hf O O Hf Hf Hf O Hf O O O O Hf O Hf O O O Hf Hf O O O O Hf O Hf O Hf O O O O Hf O O O O O O O Hf O O O O Hf Hf O Sr Sr O O Sr Sr O O O O Sr O Lu Sr Lu O", "tags": "10111111100010110000100100100100111111000100100010111111100011001100011121121111111122221112121212122121122122222111212221212212122211211121122211111111111111111", "positions_angstrom": [[6.779, 5.189, 13.749], [1.604, 3.578, 8.581], [9.173, 1.633, 9.486], [4.52, 0.467, 13.638], [10.281, 5.706, 11.188], [8.038, 9.874, 10.024], [6.173, 9.408, 11.956], [3.907, 6.551, 10.563], [4.323, 0.214, 11.047], [5.848, 6.997, 8.944], [1.526, 3.075, 7.048], [8.261, 9.441, 5.317], [9.472, 4.699, 12.264], [1.726, 1.472, 6.983], [10.171, 8.333, 11.332], [10.031, 9.606, 12.343], [8.939, 3.014, 5.963], [4.393, 4.19, 6.99], [9.164, 0.213, 7.44], [5.529, 4.785, 5.932], [3.024, 1.477, 9.309], [5.599, 0.946, 6.146], [9.341, 0.075, 5.822], [7.173, 1.343, 11.684], [7.541, 5.536, 7.501], [2.897, 3.779, 6.384], [6.662, 6.731, 14.281], [0.413, 10.182, 5.56], [8.28, 0.438, 8.76], [1.716, 7.274, 14.702], [4.138, 5.215, 8.223], [7.196, 8.347, 5.949], [3.224, 3.63, 10.892], [8.455, 9.605, 12.727], [10.198, 0.557, 11.672], [9.947, 1.951, 10.873], [1.954, 8.334, 8.85], [5.403, 4.921, 12.889], [1.435, 9.415, 7.8], [3.192, 10.084, 5.912], [8.231, 4.339, 5.26], [9.268, 3.221, 11.647], [5.116, 2.912, 7.686], [6.744, 0.899, 8.475], [8.488, 6.89, 9.669], [7.1, 5.345, 5.942], [7.702, 2.66, 6.987], [7.386, 6.855, 8.445], [2.606, 9.316, 9.968], [7.171, 6.848, 5.261], [2.276, 2.825, 9.894], [4.232, 6.576, 9.023], [4.642, 9.832, 12.441], [8.011, 5.372, 12.532], [3.647, 0.018, 9.559], [10.004, 7.085, 10.338], [7.483, 10.316, 11.567], [1.708, 10.411, 6.544], [7.702, 8.119, 7.479], [9.097, 1.572, 5.171], [3.882, 4.065, 16.296], [4.817, 5.399, 16.251], [4.488, 10.1, 8.141], [6.295, 1.896, 7.284], [0.742, 7.326, 9.293], [4.502, 2.544, 16.045], [5.653, 8.899, 5.967], [4.717, 10.113, 6.532], [10.487, 3.394, 6.474], [2.533, 4.286, 15.429], [1.12, 8.75, 14.954], [3.19, 7.519, 8.201], [4.677, 5.92, 23.828], [1.155, 5.846, 20.191], [5.127, 5.89, 18.345], [6.116, 9.423, 22.302], [10.449, 5.816, 18.45], [3.754, 4.082, 17.968], [3.866, 0.541, 17.85], [10.39, 2.447, 18.42], [2.5, 7.678, 19.65], [9.129, 0.896, 17.942], [1.095, 2.495, 20.152], [6.442, 2.412, 20.178], [2.235, 5.922, 23.777], [0.865, 2.422, 22.296], [9.928, 9.422, 23.828], [5.001, 0.673, 22.01], [3.656, 5.871, 19.774], [7.845, 0.647, 19.608], [1.026, 7.576, 18.275], [10.25, 7.672, 22.014], [0.518, 4.53, 15.482], [5.002, 7.671, 22.015], [6.588, 7.574, 17.982], [10.251, 4.173, 22.012], [5.141, 9.406, 18.301], [2.235, 2.423, 23.77], [1.255, 0.868, 18.141], [8.782, 4.171, 23.405], [6.119, 2.422, 22.307], [7.736, 4.115, 19.718], [9.928, 5.922, 23.828], [7.614, 7.698, 19.75], [10.003, 5.938, 16.446], [5.001, 4.171, 22.014], [2.277, 0.67, 21.815], [9.106, 4.103, 18.234], [0.866, 5.923, 22.302], [2.235, 9.426, 23.775], [3.529, 4.17, 23.403], [7.486, 2.425, 23.784], [7.529, 4.168, 21.821], [8.837, 9.229, 19.339], [2.494, 4.127, 19.718], [3.94, 0.441, 15.674], [7.529, 0.678, 21.821], [5.198, 9.558, 16.162], [7.528, 7.672, 21.82], [4.676, 9.421, 23.826], [3.529, 0.67, 23.4], [8.882, 6.149, 19.649], [6.116, 5.921, 22.304], [0.967, 2.421, 10.721], [3.53, 7.67, 23.404], [7.486, 9.426, 23.775], [3.99, 7.644, 18.008], [2.279, 4.174, 21.816], [1.18, 9.464, 20.123], [8.78, 7.672, 23.404], [9.93, 2.421, 23.825], [10.25, 0.672, 22.01], [1.182, 4.221, 18.126], [10.383, 8.909, 16.023], [4.677, 2.42, 23.829], [3.6, 2.371, 19.925], [3.684, 9.416, 19.781], [2.512, 0.628, 19.681], [7.486, 5.923, 23.777], [10.289, 2.91, 16.213], [6.343, 5.918, 20.119], [2.278, 7.672, 21.82], [0.866, 9.422, 22.3], [8.782, 0.672, 23.405], [6.467, 0.651, 18.145], [6.024, 7.045, 11.681], [4.158, 7.5, 15.161], [6.353, 9.393, 20.105], [4.053, 8.411, 12.834], [2.58, 5.624, 12.231], [8.246, 7.607, 15.783], [6.408, 4.133, 18.172], [0.541, 9.405, 13.554], [7.283, 4.027, 14.682], [8.926, 2.364, 19.958], [7.826, 2.713, 16.402], [2.382, 9.76, 15.436], [5.108, 2.333, 18.483], [5.222, 2.591, 12.048], [0.051, 9.61, 18.072], [10.474, 4.658, 13.553]]}, "structure_after_r2SCAN": {"cell_angstrom": [10.5, 10.5, 29.0], "elements": "Si O O O O O O O O O Si O Si O O Si Si Si O O O O Si O O O O O Si O O Si O O O Si Si O O O O O O O O Si O Si O O Si Si Si O Si Si Si Si O O Si O O Si O O O Si O O Si O O O Hf Hf Hf O O Hf Hf O O O O Hf O O O Hf O O Hf O O O Hf O O Hf Hf Hf O Hf O O O O Hf O Hf O O O Hf Hf O O O O Hf O Hf O Hf O O O O Hf O O O O O O O Hf O O O O Hf Hf O Sr Sr O O Sr Sr O O O O Sr O Lu Sr Lu O", "tags": "10111111100010110000100100100100111111000100100010111111100011001100011121121111111122221112121212122121122122222111212221212212122211211121122211111111111111111", "positions_angstrom": [[7.064, 5.074, 13.652], [1.604, 3.578, 8.581], [9.144, 1.658, 9.449], [4.625, 0.303, 13.432], [10.403, 5.579, 10.99], [8.097, 9.836, 9.973], [6.3, 9.207, 11.86], [3.867, 6.515, 10.519], [4.464, 0.04, 10.908], [5.848, 6.997, 8.944], [1.526, 3.075, 7.048], [8.261, 9.441, 5.317], [9.649, 4.609, 12.14], [1.726, 1.472, 6.983], [10.258, 8.214, 11.215], [10.155, 9.517, 12.19], [8.939, 3.014, 5.963], [4.393, 4.19, 6.99], [9.164, 0.213, 7.44], [5.529, 4.785, 5.932], [2.963, 1.407, 9.364], [5.599, 0.946, 6.146], [9.341, 0.075, 5.822], [7.257, 1.194, 11.794], [7.541, 5.536, 7.501], [2.897, 3.779, 6.384], [6.643, 6.617, 14.022], [0.413, 10.182, 5.56], [8.28, 0.438, 8.76], [1.859, 7.04, 14.175], [4.138, 5.215, 8.223], [7.196, 8.347, 5.949], [3.238, 3.613, 10.846], [8.604, 9.482, 12.656], [10.25, 0.472, 11.508], [9.939, 1.914, 10.83], [1.964, 8.292, 8.795], [5.856, 4.492, 12.752], [1.435, 9.415, 7.8], [3.192, 10.084, 5.912], [8.231, 4.339, 5.26], [9.204, 3.146, 11.616], [5.116, 2.912, 7.686], [6.744, 0.899, 8.475], [8.509, 6.835, 9.635], [7.1, 5.345, 5.942], [7.702, 2.66, 6.987], [7.386, 6.855, 8.445], [2.576, 9.251, 9.955], [7.171, 6.848, 5.261], [2.26, 2.807, 9.894], [4.229, 6.583, 8.998], [4.762, 9.644, 12.288], [8.324, 5.453, 12.517], [3.623, -0.049, 9.531], [10.056, 6.983, 10.215], [7.57, 10.18, 11.547], [1.708, 10.411, 6.544], [7.702, 8.119, 7.479], [9.097, 1.572, 5.171], [4.165, 3.69, 15.879], [5.067, 5.034, 15.842], [4.488, 10.1, 8.141], [6.295, 1.896, 7.284], [0.757, 7.245, 9.137], [4.821, 2.188, 15.642], [5.653, 8.899, 5.967], [4.717, 10.113, 6.532], [10.487, 3.394, 6.474], [2.813, 3.879, 15.006], [1.285, 8.483, 14.6], [3.23, 7.536, 8.132], [4.946, 5.512, 23.381], [1.416, 5.41, 19.742], [5.393, 5.501, 17.933], [6.385, 9.015, 21.854], [10.721, 5.412, 18.042], [3.991, 3.68, 17.535], [4.097, 0.2, 17.514], [10.609, 2.022, 17.97], [2.77, 7.286, 19.21], [9.352, 0.478, 17.495], [1.345, 2.104, 19.691], [6.715, 2.0, 19.74], [2.504, 5.514, 23.33], [1.134, 2.014, 21.849], [10.196, 9.013, 23.381], [5.27, 0.264, 21.563], [3.913, 5.464, 19.338], [8.088, 0.245, 19.162], [1.293, 7.18, 17.853], [10.519, 7.264, 21.566], [0.795, 4.041, 15.214], [5.271, 7.262, 21.567], [6.804, 7.185, 17.569], [10.52, 3.764, 21.565], [5.393, 9.018, 17.905], [2.504, 2.014, 23.322], [1.497, 0.466, 17.696], [9.05, 3.762, 22.958], [6.387, 2.013, 21.859], [7.997, 3.714, 19.265], [10.196, 5.513, 23.38], [7.864, 7.299, 19.321], [10.377, 5.549, 16.06], [5.27, 3.762, 21.566], [2.546, 0.261, 21.367], [9.378, 3.707, 17.804], [1.135, 5.514, 21.855], [2.504, 9.017, 23.327], [3.798, 3.761, 22.955], [7.755, 2.016, 23.337], [7.798, 3.759, 21.374], [9.086, 8.825, 18.922], [2.738, 3.715, 19.264], [4.076, 0.114, 15.416], [7.798, 0.269, 21.374], [5.352, 9.23, 15.794], [7.797, 7.263, 21.373], [4.945, 9.012, 23.378], [3.798, 0.262, 22.952], [9.123, 5.76, 19.187], [6.384, 5.512, 21.856], [0.932, 2.473, 10.726], [3.799, 7.262, 22.956], [7.755, 9.017, 23.327], [4.222, 7.257, 17.583], [2.548, 3.765, 21.368], [1.438, 9.071, 19.677], [9.049, 7.263, 22.957], [10.198, 2.012, 23.378], [10.519, 0.263, 21.563], [1.432, 3.807, 17.602], [10.513, 8.504, 15.627], [4.945, 2.011, 23.381], [3.857, 1.993, 19.527], [3.939, 9.022, 19.365], [2.754, 0.249, 19.25], [7.755, 5.514, 23.329], [10.501, 2.391, 15.768], [6.602, 5.522, 19.686], [2.547, 7.263, 21.372], [1.135, 9.014, 21.853], [9.05, 0.263, 22.957], [6.705, 0.246, 17.701], [6.016, 6.82, 11.63], [4.277, 7.191, 14.938], [6.607, 8.996, 19.67], [4.139, 8.245, 12.678], [2.372, 5.666, 12.14], [8.491, 7.011, 15.476], [6.649, 3.747, 17.757], [0.773, 9.365, 13.299], [7.856, 4.276, 14.794], [9.184, 1.95, 19.515], [8.054, 2.203, 15.791], [2.531, 9.393, 15.232], [5.373, 1.96, 18.082], [5.188, 2.41, 11.86], [0.294, 9.202, 17.662], [10.784, 4.446, 13.283]]}, "run_times": ["melt and quench of 2 cells with the learned potential PET-MAD, 64 runs (161 atoms): 2,335 to 5,266 s each on 4 vCPUs (AMD EPYC, Intel Xeon).", "r²SCAN relaxation, 128 runs (161 atoms): 110 to 1,275 s each on 16 vCPUs (AMD EPYC, Intel Xeon).", "HSE06 single point, 4 runs (161 atoms): 382 to 676 s each on 16 vCPUs (AMD EPYC)."]}